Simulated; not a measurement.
{"formula": "Ta3Ru", "space_group": "Pm-3n", "property": "Bader charges", "method": {"name": "r²SCAN, with Bader's analysis of the density", "program": "our DFT code", "known_error": "In our tests on over 100 crystals, our DFT code's and VASP's mean charges of an element differed by 0.01 e in the median, and by about 0.3 e at most, in perchlorates, where our DFT code's match a calculation with all the electrons."}, "notes": ["A Bader charge is not an oxidation state: in a salt it's usually smaller, and in an alloy it also counts how the atoms share the space.", "Our own script averages the atoms' charges, and gives any maximum of the density on a bond between two like atoms of a non-metal or metalloid to those atoms.", "Electrons between the atoms, as in an electride, count as an atom's unless the density has a maximum there.", "The values leave out spin–orbit coupling."], "values": {"mean_charges_e": {"Ta": 0.59, "Ru": -1.78}, "mean_basin_volumes_Å3": {"Ta": 15.6, "Ru": 20.9}}, "structure": {"cell": {"a": 5.134}, "sites": [["Ta", "6c", 0.25, 0, 0.5], ["Ru", "2a", 0, 0, 0]], "relaxed_in": "r²SCAN", "starting_structure": "a calculated one from the Alexandria database"}, "ground_state": {"method": "r²SCAN", "program": "our DFT code", "energy_above_hull_meV_per_atom": 15, "magnetic_order": "none"}, "notes_on_the_results": {"notes": ["The remaining notes are on the crystal's structure and ground state.", "The crystal lies 15 meV per atom above another structure of this formula, one from Alexandria in space group P4/mmm."]}, "run_times": {"this_property": ["Our DFT code, r²SCAN single point with Bader charges (8 atoms, 686 k-points): 27 s on 4 vCPUs (AMD EPYC)."]}}